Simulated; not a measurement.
{"series": "Loss of H from MO2H2 as a radical, in the gas", "what_changes": "the central atom, M", "about": "These values are gathered from the members' own records, and the series may have further members that aren't given here. A pair of members is compared in the methods that have both. The methods disagree on it if two put it in opposite orders, each by more than any stated margin, and it's otherwise too close to tell if one is within that margin. Signs are counted likewise. A percentage is null where the mean size is within the margin. Agreement between methods doesn't show that they're right.", "quantities": [{"quantity": "the reaction's enthalpy at 298 K, in kJ/mol", "methods_and_checks": ["Single points, in Gaussian bases, on PBE0-D3(BJ) structures, with shared vibrational and spin–orbit terms. CCSD(T) is in a triple-zeta basis, with MP2's correction to quadruple zeta. A member may never have been made. The check that follows covers only the members that are marked as within it. On 30 measured transition metals' bond enthalpies (nearly all to F, Cl or methyl, and none of them to Zr or Hf), ωB97M-V is off by a mean of 18 kJ/mol (4.8%), and passes the marks that were set beforehand."], "members": [{"member": "CrO2H2", "note": "CCSD(T) is unsure for CrO2H2, whose T1 diagnostic is 0.043. The DFT code warned of CrO2H2 in CCSD(T) (failed full ci check), so that method's value is less sure. CCSD(T) is unsure for CrO2H, whose T1 diagnostic is 0.050. The DFT code warned of CrO2H in CCSD(T) (failed full ci check), so that method's value is less sure.", "ωB97M-V": 208.3, "PBE0-D3(BJ)": 199.1, "r²SCAN-D4": 231.6, "ωB97M(2)": 254.4, "CCSD(T)": 233.1}, {"member": "MoO2H2", "ωB97M-V": 294.9, "PBE0-D3(BJ)": 286.8, "r²SCAN-D4": 295.8, "ωB97M(2)": 299.0, "CCSD(T)": 300.6}, {"member": "WO2H2", "ωB97M-V": 336.6, "PBE0-D3(BJ)": 327.4, "r²SCAN-D4": 332.6, "ωB97M(2)": 339.4, "CCSD(T)": 338.3}], "agreement": {"margin": 4.0, "all methods": {"on_each_member's_sign": {"agree": 3, "disagree": 0}, "on_each_pair's_order": {"agree": 3, "disagree": 0}}, "PBE0-D3(BJ) against ωB97M-V": {"on_each_member's_sign": {"agree": 3, "disagree": 0}, "on_each_pair's_order": {"agree": 3, "disagree": 0}, "mean_difference": -8.83, "mean_absolute_difference_as_percent_of_the_mean_size": 3.2, "mean_absolute_difference_in_changes_between_members_as_percent_of_their_mean_size": 0.9}, "r²SCAN-D4 against ωB97M-V": {"on_each_member's_sign": {"agree": 3, "disagree": 0}, "on_each_pair's_order": {"agree": 3, "disagree": 0}, "mean_difference": 6.73, "mean_absolute_difference_as_percent_of_the_mean_size": 3.4, "mean_absolute_difference_in_changes_between_members_as_percent_of_their_mean_size": 21.3}, "ωB97M(2) against ωB97M-V": {"on_each_member's_sign": {"agree": 3, "disagree": 0}, "on_each_pair's_order": {"agree": 3, "disagree": 0}, "mean_difference": 17.7, "mean_absolute_difference_as_percent_of_the_mean_size": 6.3, "mean_absolute_difference_in_changes_between_members_as_percent_of_their_mean_size": 33.7}, "CCSD(T) against ωB97M-V": {"on_each_member's_sign": {"agree": 3, "disagree": 0}, "on_each_pair's_order": {"agree": 3, "disagree": 0}, "mean_difference": 10.7, "mean_absolute_difference_as_percent_of_the_mean_size": 3.8, "mean_absolute_difference_in_changes_between_members_as_percent_of_their_mean_size": 18.0}}}, {"quantity": "the length of the bond that breaks, in Å", "methods_and_checks": ["Relaxed in PBE0-D3(BJ), in the DFT code. On 33 measured gas-phase bond lengths, PBE0-D3(BJ) is off by a mean of 0.009 Å (0.5%), and passes the marks that were set beforehand."], "members": [{"member": "CrO2H2", "PBE0-D3(BJ)": 1.57}, {"member": "MoO2H2", "PBE0-D3(BJ)": 1.718}, {"member": "WO2H2", "PBE0-D3(BJ)": 1.724}]}]}